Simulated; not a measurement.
{"film": "amorphous In–Ga oxide (In:Ga = 1:2)", "defect": "one added H", "method": "Plane-wave PAW DFT in VASP 6.6.1, with the potentials In_d, Ga_d_GW, Zn, O and H, at 450 eV, in a periodic amorphous cell of about 72 metal atoms, made self-consistent at the one k-point (¼, ¼, ¼). Each run begins with a rough one in PBEsol, which in a charged cell gives a BRMIX warning, as it starts from neutral atoms. Every run is a single point at a structure that r²SCAN relaxed in our DFT code, in a cell that a learned potential had quenched. A defect's structure is a minimum from a search about one site. It needn't be the lowest there, nor its charge the stable one. The cell has one defect for about 100 O, and a uniform background cancels any charge. Its O are matched to the perfect film's by the least movement, which also names any vacant site, and a distance from the defect is from the nearest of that site and its H. The O K edge is the absorption of X-rays by one O's 1s electron, in the dipole approximation, as the mean of three polarisations. The cell is made self-consistent, without spin, with a whole 1s electron or half of one taken from that O and from the cell, in the meta-GGA r²SCAN or LAK. With that density held, the empty levels are found at four special k-points. A line's energy is its level, plus the cost in total energy of the whole hole in the same functional, plus one constant for each method, which puts crystalline ZnO's highest peak at 537.6 eV, the median of seven published spectra, which span 1.1 eV. Lines are Gaussians, 1 eV wide at half height, and there are no vibrations or excitations of a second electron. Everything is for 528 to 548 eV. The edge is where the cross-section first reaches 0.25 Mb, the mean energy is weighted by it, and a peak is a maximum that stands out by 3% of the highest. An initial-state shift is the depth of r²SCAN's 1s level with no hole, less the mean in the perfect cell. For that, the levels of the half of the atoms that lie furthest from the defect are aligned with the perfect cell's. The O is the hydroxyl's, or at a vacancy the one within 4 Å whose level the vacancy changes most, up or down. It's compared with the O at the same site of the perfect film. A film's spectrum would be the mean over all its O. The initial-state shifts aren't corrected for the charged defect's periodic images or background. In, Ga and Zn count as bonded to O within 2.65, 2.35 and 2.5 Å, and to H within 2.45, 2.2 and 2.25, and H to O within 1.3.", "film's_making": "The film is modelled by 8 cubic, periodic and stoichiometric cells of 180 atoms, with no surface and no hydrogen of their own. A learned potential cooled each from a melt, at 10 K/ps from 1,900 to 700 K, at no pressure. r²SCAN relaxed the cells to zero pressure, though a cube keeps a shear stress of about 1 GPa, and aged them: it put a vacancy (neutral, and +2) or a proton at each O, or a hydride beside each metal atom, relaxed, undid that and relaxed again, and kept any form that was over 0.04 eV lower with no O–O or metal–metal bond. A wider search can still find lower ones. A sputtered or ALD film isn't made so, and its structure may differ.", "known_errors": "At three sites in r²SCAN with a whole hole, a 3×3×3 mesh in place of the four k-points changed the cross-section by 1% on average, and moved the edge and peaks by at most 0.1 eV, though a faint peak can come or go. No larger cell was tried, and no second code has repeated a spectrum.", "lab_check": "Six measured peaks of crystalline β-Ga₂O₃, In₂O₃ and Mg(OH)₂ were compared with our nearest ones. On the scale that we had fixed beforehand, from the highest peaks of ZnO and MgO, r²SCAN's with a whole hole were 1.0 eV off on average, or 30% of the peaks' spacing, which misses our bar of 15%. That matched different peaks of MgO, so after seeing the spectra we set the scale here on ZnO alone. On it the miss is 0.5 eV (15%) with a whole hole in either functional, which is no fresh test. Half a hole does as well on the oxides, but gives no separate first peak in the hydroxide. The heights weren't checked, and we found no measured spectrum of a film like these or of a defect.", "series": "O K edges: added H atoms in amorphous In–Ga oxide (In:Ga = 1:2)", "cell": {"name": "cell 6, site 169", "atoms_with_no_defect": "In24 Ga48 O108", "side_Å": 13.07, "film's_density_g/cm³": 5.82}, "charge": "+1", "hydrogen_is": "a hydroxyl", "atoms_within_4_Å_of_the_defect_or_described_below,_by_their_numbers_in_this_cell,_xyz_in_Å": "H 180: 0.00 0.00 0.00; O 83: 0.22 0.74 0.59; O 159: 0.74 -2.02 -0.53; Ga 37: 2.20 0.18 0.80; Ga 58: -1.37 1.86 0.44; O 82: -2.33 0.34 -0.37; O 169: 2.22 0.30 -1.06; O 138: -1.19 -1.70 1.66; In 2: -0.34 -0.11 2.75; O 132: 1.60 -0.77 2.36; Ga 67: -0.08 -2.01 -2.21; Ga 39: 0.07 -2.85 1.00; O 149: -1.88 1.25 2.21; In 1: -3.12 -0.92 1.06; Ga 53: 2.02 1.42 -2.53; Ga 51: -2.87 -0.19 -2.10; O 75: -1.92 -1.76 -2.44; O 168: -1.74 1.03 -2.99; O 115: 1.62 2.90 -1.45; O 101: 0.82 -1.04 -3.44; O 150: -2.01 3.01 -0.83; O 148: -0.57 3.49 1.27; O 112: 3.08 1.51 1.80; O 131: 3.72 -1.02 0.46; In 0: 2.75 -2.77 -0.59", "O": "atom 83", "is": "a hydroxyl's O", "neighbours_(and_how_many_O_each_metal_has)": "Ga at 1.95 Å (5 O), Ga at 2.06 Å (5 O), In at 2.39 Å (6 O); H at 0.973 Å", "from_the_defect_Å": 0.97, "in_the_perfect_film": "Ga at 1.83 Å (5 O), Ga at 1.86 Å (5 O), In at 2.17 Å (6 O)", "moved_from_there_Å": 0.28, "initial-state_shift_in_r²SCAN_eV": 1.03, "of_which_the_change_from_the_perfect_film_eV": 1.88, "absorption_in_the_perfect_film": {"cross-section_in_Mb_at_every_0.5_eV_from_528_eV": {"r²SCAN, whole hole": "0.00 0.00 0.00 0.00 0.00 0.01 0.03 0.07 0.17 0.31 0.48 0.72 0.90 0.90 0.74 0.60 0.61 0.67 0.70 0.69 0.69 0.81 0.99 0.99 0.87 0.82 0.78 0.67 0.56 0.44 0.40 0.41 0.40 0.35 0.31 0.31 0.30 0.29 0.30 0.32 0.33", "r²SCAN, half a hole": "0.00 0.00 0.00 0.00 0.01 0.02 0.05 0.11 0.18 0.24 0.36 0.57 0.78 0.89 0.80 0.67 0.64 0.68 0.73 0.73 0.72 0.84 0.99 1.06 1.08 1.09 1.05 0.95 0.75 0.61 0.61 0.61 0.53 0.43 0.41 0.40 0.37 0.36 0.37 0.38 0.37", "LAK, whole hole": "0.00 0.00 0.00 0.00 0.00 0.01 0.03 0.08 0.18 0.32 0.50 0.73 0.90 0.86 0.68 0.59 0.62 0.66 0.68 0.66 0.66 0.79 0.97 0.95 0.81 0.75 0.72 0.67 0.57 0.46 0.40 0.41 0.40 0.34 0.30 0.30 0.29 0.28 0.29 0.31 0.32"}, "peaks_in_eV_(and_Mb)": {"r²SCAN, whole hole": "534.2 (0.92), 539.2 (1.02)", "r²SCAN, half a hole": "534.5 (0.89), 540.4 (1.09)", "LAK, whole hole": "534.1 (0.91), 537.0 (0.68), 539.2 (0.99)"}, "edge_eV": {"r²SCAN, whole hole": 532.3, "r²SCAN, half a hole": 532.53, "LAK, whole hole": 532.25}, "mean_energy_eV": {"r²SCAN, whole hole": 538.99, "r²SCAN, half a hole": 539.48, "LAK, whole hole": 538.96}}, "absorption_with_the_defect": {"cross-section_in_Mb_at_every_0.5_eV_from_528_eV": {"r²SCAN, whole hole": "0.00 0.00 0.00 0.00 0.00 0.00 0.00 0.00 0.00 0.01 0.03 0.07 0.19 0.42 0.69 1.04 1.47 1.54 1.31 1.15 1.04 1.03 0.97 0.81 0.71 0.75 0.75 0.64 0.54 0.51 0.51 0.49 0.47 0.44 0.37 0.35 0.37 0.36 0.35 0.35 0.32", "r²SCAN, half a hole": "0.00 0.00 0.00 0.00 0.00 0.00 0.00 0.00 0.00 0.01 0.03 0.08 0.16 0.25 0.34 0.50 0.76 1.00 1.12 1.16 1.12 1.17 1.37 1.26 1.14 1.18 1.04 0.84 0.76 0.74 0.69 0.64 0.63 0.56 0.50 0.49 0.48 0.45 0.44 0.42 0.39", "LAK, whole hole": "0.00 0.00 0.00 0.00 0.00 0.00 0.00 0.00 0.00 0.01 0.03 0.08 0.20 0.45 0.74 1.08 1.46 1.49 1.25 1.08 0.98 0.98 0.93 0.80 0.68 0.69 0.73 0.66 0.53 0.48 0.49 0.50 0.48 0.46 0.39 0.35 0.36 0.36 0.34 0.33 0.30"}, "peaks_in_eV_(and_Mb)": {"r²SCAN, whole hole": "536.3 (1.57), 540.7 (0.77)", "r²SCAN, half a hole": "537.5 (1.16), 539.1 (1.38), 540.4 (1.18)", "LAK, whole hole": "536.3 (1.54), 540.9 (0.73)"}, "edge_eV": {"r²SCAN, whole hole": 534.15, "r²SCAN, half a hole": 534.51, "LAK, whole hole": 534.12}, "mean_energy_eV": {"r²SCAN, whole hole": 539.55, "r²SCAN, half a hole": 540.4, "LAK, whole hole": 539.53}}, "change_from_the_perfect_film_eV": {"edge": {"r²SCAN, whole hole": 1.85, "r²SCAN, half a hole": 1.98, "LAK, whole hole": 1.87}, "mean energy": {"r²SCAN, whole hole": 0.56, "r²SCAN, half a hole": 0.92, "LAK, whole hole": 0.57}}, "run_times": ["r²SCAN ground state, with core levels and field gradients, in VASP, 2 runs (180 to 181 atoms): 742 to 799 s each on 16 vCPUs (AMD EPYC, Intel Xeon).", "r²SCAN single point with a core hole, and its absorption at that density, in VASP, 2 runs (180 to 181 atoms): 3,038 to 3,182 s each on 16 vCPUs (AMD EPYC).", "r²SCAN single point with half a core hole, and its absorption at that density, in VASP, 2 runs (180 to 181 atoms): 1,977 to 3,194 s each on 16 vCPUs (Intel Xeon).", "LAK single point with a core hole, and its absorption at that density, in VASP, 2 runs (180 to 181 atoms): 2,043 to 2,640 s each on 16 vCPUs (AMD EPYC, Intel Xeon).", "LAK ground state, with core levels and field gradients, in VASP, 2 runs (180 to 181 atoms): 842 to 899 s each on 16 vCPUs (AMD EPYC, Intel Xeon)."]}